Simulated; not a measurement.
{"material": "amorphous Hf₀.₉Nd₀.₁O₁.₉₅ on GaN", "family": "amorphous insulators on GaN and silicon carbide", "design": {"channel": "GaN", "host": "Hf", "guest": "Nd", "share": 0.1, "nitrogen": 0}, "what": "one periodic stack of amorphous Hf₀.₉Nd₀.₁O₁.₉₅ and GaN(0001), with two interfaces", "formula": "Ga120Hf32Nd4H18N120O79", "method": "Quenched from the melt with the learned potential PET-MAD, and partly relaxed in r²SCAN (our DFT code) with the channel's inner planes held. The barriers use this stack's line-up, HSE06 edges for the channel, and dielectric-dependent PBE0 edges for the vibrating glass. The channel is two mirrored halves, whose backs are capped with hydrogen and face each other across a gap.", "check_against_measurements": {"summary": "Barriers for holes were compared with 18 photoemission values from three groups, mostly of simple oxides on GaN. A change of insulator within one group's values was 0.63 eV off, against 1.03 eV for predicting no change, but among the metal oxides alone it was hardly better than predicting no change. Barriers for electrons failed the same check (1.6 eV off, no better than no change), and oxynitrides, the interface's own dipole and the other properties are unchecked.", "properties": {"barrier for holes": {"bar": "missed, with an error in a change of 0.63 eV, where 0.5 was allowed and predicting no change gives 1.03", "least_change_taken_as_resolved": "0.65 eV"}}, "failed": {"barrier for electrons": "an error in a change of 1.63 eV, against a bar of 0.50 and 1.60 for predicting no change"}}, "known_limit": "Against 12 measured cases on GaN and SiC, ten of this method's conduction edges were within about 0.8 eV, as often high as low. MgO's was about 3 eV too low, and that of an oxide of Al and Ti 1.5 eV too high. So a change in the barrier for electrons between insulators was no better than predicting none. Where our DFT code holds a lanthanide's 4f shell in the core, it uses pslibrary's PAW files with an added f projector. That projector was set by agreement with VASP, so a repeat in VASP isn't wholly independent.", "caveats": ["The learned potential treated Nd as La. DFT has Nd with its 4f shell in the core, so the edges leave out any 4f levels.", "By our own rule, a cell is partly crystallised if its cations' strongest Bragg peak is over half a perfect crystal's. Glassy ones have 0.15 to 0.4 of it, and some lie between.", "The hybrid's gaps of these glasses can miss those of real films by about 2 eV either way. Silica's is 9.9 eV against a measured 8.9 (Afanas'ev and Stesmans, 2000), and MgO's barriers on GaN are 2.3 eV for holes and 0.1 for electrons, against a measured 1.2 and 2.8 (Supardan and colleagues, 2019)."], "against_photoemission": "This very pair wasn't compared. In the check's HfO₂ on GaN, the barrier for holes is 0.31 eV above the median of 2 series of measurements (whose values span 1.3 eV). This design may miss by another amount.", "quench_ps": 13.8, "partly_crystallised": false, "strongest_bragg_peak_of_the_cations": 0.29, "barriers_ev": {"electrons": 1.98, "holes": 0.99}, "r2scan_gap_at_one_k_point_ev": 2.274, "largest_force_left_ev_angstrom": 0.057, "structure_from_learned_potential": {"lattice_angstrom": [[9.567, 5.524, 0.0], [-9.567, 5.524, 0.0], [0.0, 0.0, 44.91]], "sites_fractional": [["Ga", 0.9976, 0.5033, 0.6228], ["Ga", 0.164, 0.8382, 0.6252], ["Ga", 0.0017, 0.0026, 0.623], ["Ga", 0.1648, 0.3339, 0.6254], ["Ga", 0.3335, 0.6703, 0.617], ["Ga", 0.333, 0.1752, 0.626], ["Ga", 0.5006, 0.5031, 0.6234], ["Ga", 0.6656, 0.8349, 0.6237], ["Ga", 0.5048, 0.0112, 0.6286], ["Ga", 0.6652, 0.3371, 0.6234], ["Ga", 0.8258, 0.6711, 0.6287], ["Ga", 0.8318, 0.1656, 0.6214], ["N", 0.1666, 0.6718, 0.6101], ["N", 0.3355, 0.0061, 0.6128], ["N", 0.1684, 0.1733, 0.6095], ["N", 0.33, 0.5013, 0.61], ["N", 0.4988, 0.8412, 0.6111], ["N", 0.497, 0.3364, 0.6094], ["N", 0.6638, 0.6694, 0.6096], ["N", 0.8325, 0.9982, 0.6092], ["N", 0.666, 0.1691, 0.6097], ["N", 0.8325, 0.5075, 0.6113], ["N", 0.995, 0.8297, 0.6106], ["N", 0.0003, 0.3364, 0.6101], ["Ga", 0.1652, 0.6677, 0.5659], ["Ga", 0.3344, 0.0015, 0.5683], ["Ga", 0.1675, 0.1676, 0.5667], ["Ga", 0.3328, 0.4981, 0.5661], ["Ga", 0.502, 0.8368, 0.5665], ["Ga", 0.499, 0.333, 0.5667], ["Ga", 0.6673, 0.667, 0.5669], ["Ga", 0.8338, 0.9994, 0.5663], ["Ga", 0.6658, 0.1667, 0.5667], ["Ga", 0.8325, 0.5018, 0.5675], ["Ga", 0.9983, 0.8317, 0.5674], ["Ga", 0.0007, 0.3336, 0.5667], ["N", 0.0, 0.5, 0.5527], ["N", 0.1667, 0.8333, 0.5527], ["N", 0.0, 0.0, 0.5527], ["N", 0.1667, 0.3333, 0.5527], ["N", 0.3333, 0.6667, 0.5527], ["N", 0.3333, 0.1667, 0.5527], ["N", 0.5, 0.5, 0.5527], ["N", 0.6667, 0.8333, 0.5527], ["N", 0.5, 0.0, 0.5527], ["N", 0.6667, 0.3333, 0.5527], ["N", 0.8333, 0.6667, 0.5527], ["N", 0.8333, 0.1667, 0.5527], ["Ga", 0.0, 0.5, 0.5091], ["Ga", 0.1667, 0.8333, 0.5091], ["Ga", 0.0, 0.0, 0.5091], ["Ga", 0.1667, 0.3333, 0.5091], ["Ga", 0.3333, 0.6667, 0.5091], ["Ga", 0.3333, 0.1667, 0.5091], ["Ga", 0.5, 0.5, 0.5091], ["Ga", 0.6667, 0.8333, 0.5091], ["Ga", 0.5, 0.0, 0.5091], ["Ga", 0.6667, 0.3333, 0.5091], ["Ga", 0.8333, 0.6667, 0.5091], ["Ga", 0.8333, 0.1667, 0.5091], ["N", 0.1667, 0.6667, 0.4948], ["N", 0.3333, 1.0, 0.4948], ["N", 0.1667, 0.1667, 0.4948], ["N", 0.3333, 0.5, 0.4948], ["N", 0.5, 0.8333, 0.4948], ["N", 0.5, 0.3333, 0.4948], ["N", 0.6667, 0.6667, 0.4948], ["N", 0.8333, 1.0, 0.4948], ["N", 0.6667, 0.1667, 0.4948], ["N", 0.8333, 0.5, 0.4948], ["N", 0.0, 0.8333, 0.4948], ["N", 1.0, 0.3333, 0.4948], ["Ga", 0.1667, 0.6667, 0.4513], ["Ga", 0.3333, 1.0, 0.4513], ["Ga", 0.1667, 0.1667, 0.4513], ["Ga", 0.3333, 0.5, 0.4513], ["Ga", 0.5, 0.8333, 0.4513], ["Ga", 0.5, 0.3333, 0.4513], ["Ga", 0.6667, 0.6667, 0.4513], ["Ga", 0.8333, 1.0, 0.4513], ["Ga", 0.6667, 0.1667, 0.4513], ["Ga", 0.8333, 0.5, 0.4513], ["Ga", 0.0, 0.8333, 0.4513], ["Ga", 1.0, 0.3333, 0.4513], ["N", 0.0, 0.5, 0.437], ["N", 0.1667, 0.8333, 0.437], ["N", 0.0, 0.0, 0.437], ["N", 0.1667, 0.3333, 0.437], ["N", 0.3333, 0.6667, 0.437], ["N", 0.3333, 0.1667, 0.437], ["N", 0.5, 0.5, 0.437], ["N", 0.6667, 0.8333, 0.437], ["N", 0.5, 0.0, 0.437], ["N", 0.6667, 0.3333, 0.437], ["N", 0.8333, 0.6667, 0.437], ["N", 0.8333, 0.1667, 0.437], ["Ga", 0.0, 0.5, 0.3934], ["Ga", 0.1667, 0.8333, 0.3934], ["Ga", 0.0, 0.0, 0.3934], ["Ga", 0.1667, 0.3333, 0.3934], ["Ga", 0.3333, 0.6667, 0.3934], ["Ga", 0.3333, 0.1667, 0.3934], ["Ga", 0.5, 0.5, 0.3934], ["Ga", 0.6667, 0.8333, 0.3934], ["Ga", 0.5, 0.0, 0.3934], ["Ga", 0.6667, 0.3333, 0.3934], ["Ga", 0.8333, 0.6667, 0.3934], ["Ga", 0.8333, 0.1667, 0.3934], ["N", 0.1667, 0.6667, 0.3792], ["N", 0.3333, 1.0, 0.3792], ["N", 0.1667, 0.1667, 0.3792], ["N", 0.3333, 0.5, 0.3792], ["N", 0.5, 0.8333, 0.3792], ["N", 0.5, 0.3333, 0.3792], ["N", 0.6667, 0.6667, 0.3792], ["N", 0.8333, 1.0, 0.3792], ["N", 0.6667, 0.1667, 0.3792], ["N", 0.8333, 0.5, 0.3792], ["N", 0.0, 0.8333, 0.3792], ["N", 1.0, 0.3333, 0.3792], ["H", 0.3333, 1.0, 0.3565], ["H", 0.1667, 0.1667, 0.3565], ["H", 0.3333, 0.5, 0.3565], ["H", 0.5, 0.8333, 0.3565], ["H", 0.6667, 0.6667, 0.3565], ["H", 0.6667, 0.1667, 0.3565], ["H", 0.8333, 0.5, 0.3565], ["H", 0.0, 0.8333, 0.3565], ["H", 1.0, 0.3333, 0.3565], ["Ga", 0.9989, 0.4958, 0.0039], ["Ga", 0.1711, 0.8281, 0.9971], ["Ga", 0.001, 0.998, 0.007], ["Ga", 0.1689, 0.3343, 0.9996], ["Ga", 0.3381, 0.6642, 0.0021], ["Ga", 0.3388, 0.1601, 0.998], ["Ga", 0.494, 0.4881, 0.9992], ["Ga", 0.67, 0.8273, 0.9994], ["Ga", 0.503, 0.995, 0.0006], ["Ga", 0.6676, 0.3303, 0.9978], ["Ga", 0.8344, 0.6607, 0.9985], ["Ga", 0.8351, 0.1673, 0.0011], ["N", 0.1687, 0.6656, 0.0145], ["N", 0.3324, 0.993, 0.0135], ["N", 0.1713, 0.1652, 0.0128], ["N", 0.3327, 0.4946, 0.0155], ["N", 0.5077, 0.8318, 0.0151], ["N", 0.4999, 0.3242, 0.0142], ["N", 0.6656, 0.6578, 0.0128], ["N", 0.8345, 0.9986, 0.0149], ["N", 0.6676, 0.165, 0.0142], ["N", 0.8308, 0.4971, 0.0149], ["N", 0.0031, 0.8301, 0.0128], ["N", 0.0029, 0.3299, 0.0157], ["Ga", 0.1676, 0.6674, 0.0579], ["Ga", 0.333, 0.9992, 0.0572], ["Ga", 0.1697, 0.1688, 0.0579], ["Ga", 0.3336, 0.4992, 0.0581], ["Ga", 0.5014, 0.8336, 0.0581], ["Ga", 0.5005, 0.332, 0.0572], ["Ga", 0.666, 0.6648, 0.0569], ["Ga", 0.8317, 0.9998, 0.0587], ["Ga", 0.6664, 0.1673, 0.0575], ["Ga", 0.8315, 0.499, 0.0579], ["Ga", 0.0006, 0.8307, 0.0579], ["Ga", 0.0007, 0.3326, 0.0585], ["N", 0.0, 0.5, 0.0721], ["N", 0.1667, 0.8333, 0.0721], ["N", 0.0, 0.0, 0.0721], ["N", 0.1667, 0.3333, 0.0721], ["N", 0.3333, 0.6667, 0.0721], ["N", 0.3333, 0.1667, 0.0721], ["N", 0.5, 0.5, 0.0721], ["N", 0.6667, 0.8333, 0.0721], ["N", 0.5, 0.0, 0.0721], ["N", 0.6667, 0.3333, 0.0721], ["N", 0.8333, 0.6667, 0.0721], ["N", 0.8333, 0.1667, 0.0721], ["Ga", 0.0, 0.5, 0.1157], ["Ga", 0.1667, 0.8333, 0.1157], ["Ga", 0.0, 0.0, 0.1157], ["Ga", 0.1667, 0.3333, 0.1157], ["Ga", 0.3333, 0.6667, 0.1157], ["Ga", 0.3333, 0.1667, 0.1157], ["Ga", 0.5, 0.5, 0.1157], ["Ga", 0.6667, 0.8333, 0.1157], ["Ga", 0.5, 0.0, 0.1157], ["Ga", 0.6667, 0.3333, 0.1157], ["Ga", 0.8333, 0.6667, 0.1157], ["Ga", 0.8333, 0.1667, 0.1157], ["N", 0.1667, 0.6667, 0.1299], ["N", 0.3333, 1.0, 0.1299], ["N", 0.1667, 0.1667, 0.1299], ["N", 0.3333, 0.5, 0.1299], ["N", 0.5, 0.8333, 0.1299], ["N", 0.5, 0.3333, 0.1299], ["N", 0.6667, 0.6667, 0.1299], ["N", 0.8333, 1.0, 0.1299], ["N", 0.6667, 0.1667, 0.1299], ["N", 0.8333, 0.5, 0.1299], ["N", 0.0, 0.8333, 0.1299], ["N", 1.0, 0.3333, 0.1299], ["Ga", 0.1667, 0.6667, 0.1735], ["Ga", 0.3333, 1.0, 0.1735], ["Ga", 0.1667, 0.1667, 0.1735], ["Ga", 0.3333, 0.5, 0.1735], ["Ga", 0.5, 0.8333, 0.1735], ["Ga", 0.5, 0.3333, 0.1735], ["Ga", 0.6667, 0.6667, 0.1735], ["Ga", 0.8333, 1.0, 0.1735], ["Ga", 0.6667, 0.1667, 0.1735], ["Ga", 0.8333, 0.5, 0.1735], ["Ga", 0.0, 0.8333, 0.1735], ["Ga", 1.0, 0.3333, 0.1735], ["N", 0.0, 0.5, 0.1877], ["N", 0.1667, 0.8333, 0.1877], ["N", 0.0, 0.0, 0.1877], ["N", 0.1667, 0.3333, 0.1877], ["N", 0.3333, 0.6667, 0.1877], ["N", 0.3333, 0.1667, 0.1877], ["N", 0.5, 0.5, 0.1877], ["N", 0.6667, 0.8333, 0.1877], ["N", 0.5, 0.0, 0.1877], ["N", 0.6667, 0.3333, 0.1877], ["N", 0.8333, 0.6667, 0.1877], ["N", 0.8333, 0.1667, 0.1877], ["Ga", 0.0, 0.5, 0.2313], ["Ga", 0.1667, 0.8333, 0.2313], ["Ga", 0.0, 0.0, 0.2313], ["Ga", 0.1667, 0.3333, 0.2313], ["Ga", 0.3333, 0.6667, 0.2313], ["Ga", 0.3333, 0.1667, 0.2313], ["Ga", 0.5, 0.5, 0.2313], ["Ga", 0.6667, 0.8333, 0.2313], ["Ga", 0.5, 0.0, 0.2313], ["Ga", 0.6667, 0.3333, 0.2313], ["Ga", 0.8333, 0.6667, 0.2313], ["Ga", 0.8333, 0.1667, 0.2313], ["N", 0.1667, 0.6667, 0.2456], ["N", 0.3333, 1.0, 0.2456], ["N", 0.1667, 0.1667, 0.2456], ["N", 0.3333, 0.5, 0.2456], ["N", 0.5, 0.8333, 0.2456], ["N", 0.5, 0.3333, 0.2456], ["N", 0.6667, 0.6667, 0.2456], ["N", 0.8333, 1.0, 0.2456], ["N", 0.6667, 0.1667, 0.2456], ["N", 0.8333, 0.5, 0.2456], ["N", 0.0, 0.8333, 0.2456], ["N", 1.0, 0.3333, 0.2456], ["H", 0.3333, 1.0, 0.2683], ["H", 0.1667, 0.1667, 0.2683], ["H", 0.3333, 0.5, 0.2683], ["H", 0.5, 0.8333, 0.2683], ["H", 0.6667, 0.6667, 0.2683], ["H", 0.6667, 0.1667, 0.2683], ["H", 0.8333, 0.5, 0.2683], ["H", 0.0, 0.8333, 0.2683], ["H", 1.0, 0.3333, 0.2683], ["O", 0.9203, 0.3989, 0.7712], ["O", 0.3762, 0.6227, 0.8693], ["O", 0.3091, 0.7348, 0.7103], ["Hf", 0.604, 0.4606, 0.7559], ["Hf", 0.7096, 0.626, 0.8247], ["Hf", 0.3599, 0.9876, 0.9306], ["O", 0.1268, 0.0853, 0.7781], ["O", 0.4214, 0.2285, 0.8], ["Hf", 0.6296, 0.6747, 0.6933], ["O", 0.0205, 0.5065, 0.6636], ["O", 0.8429, 0.9092, 0.9034], ["O", 0.454, 0.9852, 0.8345], ["Hf", 0.7865, 0.2362, 0.7488], ["Hf", 0.3204, 0.1561, 0.7602], ["O", 0.8971, 0.204, 0.9034], ["O", 0.791, 0.8422, 0.8165], ["O", 0.1048, 0.4715, 0.7171], ["Hf", 0.9509, 0.5538, 0.7985], ["O", 0.1648, 0.6401, 0.7961], ["O", 0.1747, 0.8119, 0.9545], ["O", 0.6736, 0.7035, 0.8624], ["O", 0.2144, 0.7401, 0.8535], ["O", 0.4958, 0.9821, 0.9601], ["O", 0.9045, 0.1588, 0.7168], ["Hf", 0.2061, 0.5529, 0.838], ["O", 0.6437, 0.8365, 0.6646], ["O", 0.8451, 0.1801, 0.9604], ["Hf", 0.8799, 0.3087, 0.8672], ["Hf", 0.1696, 0.0103, 0.6911], ["Hf", 0.0027, 0.8982, 0.8047], ["O", 0.4811, 0.5156, 0.6636], ["O", 0.0462, 0.0119, 0.6613], ["O", 0.4263, 0.5517, 0.7162], ["O", 0.4477, 0.4303, 0.9613], ["O", 0.1501, 0.32, 0.9579], ["O", 0.3634, 0.6647, 0.963], ["Hf", 0.0981, 0.1946, 0.8672], ["Hf", 0.6976, 0.0089, 0.6912], ["Hf", 0.3467, 0.3681, 0.6934], ["O", 0.3333, 0.9828, 0.7703], ["O", 0.5381, 0.4538, 0.8434], ["O", 0.5632, 0.6923, 0.9157], ["Hf", 0.6609, 0.3446, 0.9147], ["O", 0.6282, 0.2876, 0.7498], ["Hf", 0.3469, 0.6365, 0.9215], ["O", 0.748, 0.5108, 0.7907], ["O", 0.1086, 0.3829, 0.8655], ["O", 0.8965, 0.1348, 0.849], ["O", 0.6447, 0.949, 0.8728], ["O", 0.674, 0.8518, 0.7194], ["O", 0.3288, 0.1931, 0.6676], ["O", 0.8675, 0.6752, 0.9572], ["Nd", 0.6501, 0.8476, 0.7736], ["O", 0.2479, 0.4518, 0.805], ["O", 0.4129, 0.7432, 0.8208], ["O", 0.2658, 0.9823, 0.8886], ["Hf", 0.987, 0.3298, 0.6871], ["O", 0.5406, 0.128, 0.9106], ["O", 0.5205, 0.3751, 0.7122], ["O", 0.3972, 0.8352, 0.9076], ["O", 0.6922, 0.2907, 0.8658], ["O", 0.145, 0.1674, 0.9066], ["Nd", 0.682, 0.0023, 0.9271], ["O", 0.4158, 0.8092, 0.7652], ["Hf", 0.938, 0.7575, 0.7367], ["Nd", 0.4458, 0.1741, 0.8554], ["Hf", 0.4455, 0.834, 0.8625], ["Hf", 0.38, 0.9146, 0.7319], ["O", 0.3746, 0.093, 0.7176], ["O", 0.3188, 0.1244, 0.9559], ["O", 0.5645, 0.5875, 0.7911], ["O", 0.7906, 0.2946, 0.7054], ["Hf", 0.1127, 0.6629, 0.6963], ["Nd", 0.2758, 0.557, 0.754], ["O", 0.163, 0.832, 0.6663], ["O", 0.7263, 0.8452, 0.9602], ["O", 0.3286, 0.451, 0.9087], ["O", 0.638, 0.3284, 0.6624], ["Hf", 0.0152, 0.6373, 0.9332], ["O", 0.9756, 0.4795, 0.9636], ["O", 0.7794, 0.679, 0.6679], ["O", 0.4605, 0.3185, 0.9004], ["O", 0.9397, 0.5985, 0.7183], ["O", 0.7176, 0.6375, 0.7326], ["O", 0.9767, 0.4697, 0.8359], ["O", 0.0095, 0.7491, 0.777], ["O", 0.1385, 0.557, 0.9186], ["Hf", 0.5133, 0.5268, 0.8862], ["O", 0.3879, 0.3709, 0.7628], ["O", 0.1964, 0.1886, 0.7222], ["O", 0.8761, 0.4236, 0.9088], ["O", 0.0172, 0.974, 0.8514], ["O", 0.5954, 0.0493, 0.7263], ["Hf", 0.9959, 0.3409, 0.9364], ["O", 0.8451, 0.1526, 0.6619], ["Hf", 0.307, 0.2899, 0.9339], ["Hf", 0.5802, 0.2335, 0.6995], ["Hf", 0.3135, 0.8485, 0.8043], ["O", 0.1667, 0.3424, 0.6675], ["O", 0.6646, 0.3357, 0.9574], ["Hf", 0.7612, 0.7374, 0.9277], ["O", 0.6875, 0.5446, 0.9074], ["O", 0.9219, 0.7018, 0.831], ["O", 0.184, 0.9212, 0.8215], ["O", 0.2693, 0.2567, 0.8436], ["O", 0.9834, 0.734, 0.8993], ["O", 0.8208, 0.0872, 0.7689], ["O", 0.8826, 0.8818, 0.7654], ["Hf", 0.8024, 0.9212, 0.8605], ["Hf", 0.9842, 0.0714, 0.7451], ["O", 0.9827, 0.937, 0.7148], ["Hf", 0.1057, 0.8399, 0.8653], ["Hf", 0.3875, 0.3887, 0.8103], ["O", 0.1552, 0.849, 0.7219], ["O", 0.5435, 0.0358, 0.6699]]}, "structure_after_r2scan": {"lattice_angstrom": [[9.567, 5.524, 0.0], [-9.567, 5.524, 0.0], [0.0, 0.0, 44.91]], "sites_fractional": [["Ga", 0.9979, 0.5031, 0.6236], ["Ga", 0.1643, 0.838, 0.6256], ["Ga", 0.0023, 0.0025, 0.6234], ["Ga", 0.1646, 0.3338, 0.6258], ["Ga", 0.3338, 0.6701, 0.6174], ["Ga", 0.333, 0.1756, 0.6265], ["Ga", 0.5005, 0.5033, 0.624], ["Ga", 0.666, 0.835, 0.624], ["Ga", 0.505, 0.011, 0.6288], ["Ga", 0.6651, 0.3369, 0.624], ["Ga", 0.8262, 0.6711, 0.6289], ["Ga", 0.8325, 0.166, 0.6221], ["N", 0.1665, 0.6714, 0.6103], ["N", 0.3357, 0.0065, 0.613], ["N", 0.1686, 0.1734, 0.6097], ["N", 0.3302, 0.501, 0.6102], ["N", 0.4994, 0.8411, 0.6112], ["N", 0.4975, 0.3369, 0.6098], ["N", 0.6638, 0.6694, 0.6099], ["N", 0.8331, 0.9987, 0.6096], ["N", 0.6666, 0.1693, 0.61], ["N", 0.8329, 0.5072, 0.6116], ["N", 0.9957, 0.8299, 0.6107], ["N", 0.0006, 0.3367, 0.6103], ["Ga", 0.165, 0.6676, 0.5662], ["Ga", 0.3344, 0.0017, 0.5685], ["Ga", 0.1676, 0.1678, 0.567], ["Ga", 0.3328, 0.4979, 0.5663], ["Ga", 0.5021, 0.8369, 0.5667], ["Ga", 0.499, 0.3331, 0.567], ["Ga", 0.6673, 0.6669, 0.5671], ["Ga", 0.8339, 0.9995, 0.5666], ["Ga", 0.666, 0.1668, 0.567], ["Ga", 0.8326, 0.5018, 0.5678], ["Ga", 0.9983, 0.8317, 0.5676], ["Ga", 0.0007, 0.3337, 0.5669], ["N", 0.0, 0.5, 0.5527], ["N", 0.1667, 0.8333, 0.5527], ["N", 0.0, 0.0, 0.5527], ["N", 0.1667, 0.3333, 0.5527], ["N", 0.3333, 0.6667, 0.5527], ["N", 0.3333, 0.1667, 0.5527], ["N", 0.5, 0.5, 0.5527], ["N", 0.6667, 0.8333, 0.5527], ["N", 0.5, 0.0, 0.5527], ["N", 0.6667, 0.3333, 0.5527], ["N", 0.8333, 0.6667, 0.5527], ["N", 0.8333, 0.1667, 0.5527], ["Ga", 0.0, 0.5, 0.5091], ["Ga", 0.1667, 0.8333, 0.5091], ["Ga", 0.0, 0.0, 0.5091], ["Ga", 0.1667, 0.3333, 0.5091], ["Ga", 0.3333, 0.6667, 0.5091], ["Ga", 0.3333, 0.1667, 0.5091], ["Ga", 0.5, 0.5, 0.5091], ["Ga", 0.6667, 0.8333, 0.5091], ["Ga", 0.5, 0.0, 0.5091], ["Ga", 0.6667, 0.3333, 0.5091], ["Ga", 0.8333, 0.6667, 0.5091], ["Ga", 0.8333, 0.1667, 0.5091], ["N", 0.1667, 0.6667, 0.4948], ["N", 0.3333, 1.0, 0.4948], ["N", 0.1667, 0.1667, 0.4948], ["N", 0.3333, 0.5, 0.4948], ["N", 0.5, 0.8333, 0.4948], ["N", 0.5, 0.3333, 0.4948], ["N", 0.6667, 0.6667, 0.4948], ["N", 0.8333, 1.0, 0.4948], ["N", 0.6667, 0.1667, 0.4948], ["N", 0.8333, 0.5, 0.4948], ["N", 0.0, 0.8333, 0.4948], ["N", 1.0, 0.3333, 0.4948], ["Ga", 0.1667, 0.6667, 0.4513], ["Ga", 0.3333, 1.0, 0.4513], ["Ga", 0.1667, 0.1667, 0.4513], ["Ga", 0.3333, 0.5, 0.4513], ["Ga", 0.5, 0.8333, 0.4513], ["Ga", 0.5, 0.3333, 0.4513], ["Ga", 0.6667, 0.6667, 0.4513], ["Ga", 0.8333, 1.0, 0.4513], ["Ga", 0.6667, 0.1667, 0.4513], ["Ga", 0.8333, 0.5, 0.4513], ["Ga", 0.0, 0.8333, 0.4513], ["Ga", 1.0, 0.3333, 0.4513], ["N", 0.0, 0.5, 0.437], ["N", 0.1667, 0.8333, 0.437], ["N", 0.0, 0.0, 0.437], ["N", 0.1667, 0.3333, 0.437], ["N", 0.3333, 0.6667, 0.437], ["N", 0.3333, 0.1667, 0.437], ["N", 0.5, 0.5, 0.437], ["N", 0.6667, 0.8333, 0.437], ["N", 0.5, 0.0, 0.437], ["N", 0.6667, 0.3333, 0.437], ["N", 0.8333, 0.6667, 0.437], ["N", 0.8333, 0.1667, 0.437], ["Ga", 0.0, 0.5, 0.3934], ["Ga", 0.1667, 0.8333, 0.3934], ["Ga", 0.0, 0.0, 0.3934], ["Ga", 0.1667, 0.3333, 0.3934], ["Ga", 0.3333, 0.6667, 0.3934], ["Ga", 0.3333, 0.1667, 0.3934], ["Ga", 0.5, 0.5, 0.3934], ["Ga", 0.6667, 0.8333, 0.3934], ["Ga", 0.5, 0.0, 0.3934], ["Ga", 0.6667, 0.3333, 0.3934], ["Ga", 0.8333, 0.6667, 0.3934], ["Ga", 0.8333, 0.1667, 0.3934], ["N", 0.1667, 0.6667, 0.3792], ["N", 0.3333, 1.0, 0.3792], ["N", 0.1667, 0.1667, 0.3792], ["N", 0.3333, 0.5, 0.3792], ["N", 0.5, 0.8333, 0.3792], ["N", 0.5, 0.3333, 0.3792], ["N", 0.6667, 0.6667, 0.3792], ["N", 0.8333, 1.0, 0.3792], ["N", 0.6667, 0.1667, 0.3792], ["N", 0.8333, 0.5, 0.3792], ["N", 0.0, 0.8333, 0.3792], ["N", 1.0, 0.3333, 0.3792], ["H", 0.3333, 1.0, 0.3565], ["H", 0.1667, 0.1667, 0.3565], ["H", 0.3333, 0.5, 0.3565], ["H", 0.5, 0.8333, 0.3565], ["H", 0.6667, 0.6667, 0.3565], ["H", 0.6667, 0.1667, 0.3565], ["H", 0.8333, 0.5, 0.3565], ["H", 0.0, 0.8333, 0.3565], ["H", 1.0, 0.3333, 0.3565], ["Ga", 0.9985, 0.4961, 0.0037], ["Ga", 0.1713, 0.8286, 0.997], ["Ga", 0.0008, 0.9982, 0.0062], ["Ga", 0.1689, 0.3348, 0.9993], ["Ga", 0.3383, 0.6645, 0.0021], ["Ga", 0.339, 0.1614, 0.9977], ["Ga", 0.4928, 0.4875, 0.9994], ["Ga", 0.6702, 0.8279, 0.9989], ["Ga", 0.5036, 0.9956, 0.0004], ["Ga", 0.6677, 0.3309, 0.9978], ["Ga", 0.8339, 0.6611, 0.9984], ["Ga", 0.8347, 0.1672, 0.001], ["N", 0.1687, 0.6658, 0.0145], ["N", 0.3331, 0.9938, 0.0134], ["N", 0.1714, 0.1655, 0.0127], ["N", 0.3322, 0.4948, 0.0157], ["N", 0.5081, 0.8323, 0.015], ["N", 0.5003, 0.3244, 0.0144], ["N", 0.6652, 0.6581, 0.0126], ["N", 0.8345, 0.9986, 0.0149], ["N", 0.6678, 0.1657, 0.0142], ["N", 0.8308, 0.4977, 0.015], ["N", 0.0033, 0.8306, 0.0128], ["N", 0.0027, 0.3303, 0.0155], ["Ga", 0.1675, 0.6674, 0.0578], ["Ga", 0.3332, 0.9993, 0.0569], ["Ga", 0.1697, 0.1688, 0.0576], ["Ga", 0.3334, 0.4992, 0.0581], ["Ga", 0.5016, 0.8338, 0.0579], ["Ga", 0.5005, 0.332, 0.0572], ["Ga", 0.6659, 0.6649, 0.0567], ["Ga", 0.8317, 0.9999, 0.0584], ["Ga", 0.6664, 0.1674, 0.0574], ["Ga", 0.8314, 0.4991, 0.0578], ["Ga", 0.0006, 0.8309, 0.0576], ["Ga", 0.0007, 0.3327, 0.0583], ["N", 0.0, 0.5, 0.0721], ["N", 0.1667, 0.8333, 0.0721], ["N", 0.0, 0.0, 0.0721], ["N", 0.1667, 0.3333, 0.0721], ["N", 0.3333, 0.6667, 0.0721], ["N", 0.3333, 0.1667, 0.0721], ["N", 0.5, 0.5, 0.0721], ["N", 0.6667, 0.8333, 0.0721], ["N", 0.5, 0.0, 0.0721], ["N", 0.6667, 0.3333, 0.0721], ["N", 0.8333, 0.6667, 0.0721], ["N", 0.8333, 0.1667, 0.0721], ["Ga", 0.0, 0.5, 0.1157], ["Ga", 0.1667, 0.8333, 0.1157], ["Ga", 0.0, 0.0, 0.1157], ["Ga", 0.1667, 0.3333, 0.1157], ["Ga", 0.3333, 0.6667, 0.1157], ["Ga", 0.3333, 0.1667, 0.1157], ["Ga", 0.5, 0.5, 0.1157], ["Ga", 0.6667, 0.8333, 0.1157], ["Ga", 0.5, 0.0, 0.1157], ["Ga", 0.6667, 0.3333, 0.1157], ["Ga", 0.8333, 0.6667, 0.1157], ["Ga", 0.8333, 0.1667, 0.1157], ["N", 0.1667, 0.6667, 0.1299], ["N", 0.3333, 1.0, 0.1299], ["N", 0.1667, 0.1667, 0.1299], ["N", 0.3333, 0.5, 0.1299], ["N", 0.5, 0.8333, 0.1299], ["N", 0.5, 0.3333, 0.1299], ["N", 0.6667, 0.6667, 0.1299], ["N", 0.8333, 1.0, 0.1299], ["N", 0.6667, 0.1667, 0.1299], ["N", 0.8333, 0.5, 0.1299], ["N", 0.0, 0.8333, 0.1299], ["N", 1.0, 0.3333, 0.1299], ["Ga", 0.1667, 0.6667, 0.1735], ["Ga", 0.3333, 1.0, 0.1735], ["Ga", 0.1667, 0.1667, 0.1735], ["Ga", 0.3333, 0.5, 0.1735], ["Ga", 0.5, 0.8333, 0.1735], ["Ga", 0.5, 0.3333, 0.1735], ["Ga", 0.6667, 0.6667, 0.1735], ["Ga", 0.8333, 1.0, 0.1735], ["Ga", 0.6667, 0.1667, 0.1735], ["Ga", 0.8333, 0.5, 0.1735], ["Ga", 0.0, 0.8333, 0.1735], ["Ga", 1.0, 0.3333, 0.1735], ["N", 0.0, 0.5, 0.1877], ["N", 0.1667, 0.8333, 0.1877], ["N", 0.0, 0.0, 0.1877], ["N", 0.1667, 0.3333, 0.1877], ["N", 0.3333, 0.6667, 0.1877], ["N", 0.3333, 0.1667, 0.1877], ["N", 0.5, 0.5, 0.1877], ["N", 0.6667, 0.8333, 0.1877], ["N", 0.5, 0.0, 0.1877], ["N", 0.6667, 0.3333, 0.1877], ["N", 0.8333, 0.6667, 0.1877], ["N", 0.8333, 0.1667, 0.1877], ["Ga", 0.0, 0.5, 0.2313], ["Ga", 0.1667, 0.8333, 0.2313], ["Ga", 0.0, 0.0, 0.2313], ["Ga", 0.1667, 0.3333, 0.2313], ["Ga", 0.3333, 0.6667, 0.2313], ["Ga", 0.3333, 0.1667, 0.2313], ["Ga", 0.5, 0.5, 0.2313], ["Ga", 0.6667, 0.8333, 0.2313], ["Ga", 0.5, 0.0, 0.2313], ["Ga", 0.6667, 0.3333, 0.2313], ["Ga", 0.8333, 0.6667, 0.2313], ["Ga", 0.8333, 0.1667, 0.2313], ["N", 0.1667, 0.6667, 0.2456], ["N", 0.3333, 1.0, 0.2456], ["N", 0.1667, 0.1667, 0.2456], ["N", 0.3333, 0.5, 0.2456], ["N", 0.5, 0.8333, 0.2456], ["N", 0.5, 0.3333, 0.2456], ["N", 0.6667, 0.6667, 0.2456], ["N", 0.8333, 1.0, 0.2456], ["N", 0.6667, 0.1667, 0.2456], ["N", 0.8333, 0.5, 0.2456], ["N", 0.0, 0.8333, 0.2456], ["N", 1.0, 0.3333, 0.2456], ["H", 0.3333, 1.0, 0.2683], ["H", 0.1667, 0.1667, 0.2683], ["H", 0.3333, 0.5, 0.2683], ["H", 0.5, 0.8333, 0.2683], ["H", 0.6667, 0.6667, 0.2683], ["H", 0.6667, 0.1667, 0.2683], ["H", 0.8333, 0.5, 0.2683], ["H", 0.0, 0.8333, 0.2683], ["H", 1.0, 0.3333, 0.2683], ["O", 0.9128, 0.3953, 0.7729], ["O", 0.3744, 0.6251, 0.8702], ["O", 0.3074, 0.7305, 0.7125], ["Hf", 0.6016, 0.4621, 0.756], ["Hf", 0.7058, 0.6281, 0.8243], ["Hf", 0.3631, 0.988, 0.9305], ["O", 0.1258, 0.0842, 0.7783], ["O", 0.417, 0.2267, 0.8009], ["Hf", 0.6311, 0.675, 0.6935], ["O", 0.0224, 0.5064, 0.6644], ["O", 0.8403, 0.9164, 0.9034], ["O", 0.4472, 0.9868, 0.8355], ["Hf", 0.7833, 0.2349, 0.7497], ["Hf", 0.32, 0.1563, 0.7606], ["O", 0.8843, 0.2039, 0.9038], ["O", 0.784, 0.8426, 0.8164], ["O", 0.1079, 0.4665, 0.7189], ["Hf", 0.9487, 0.555, 0.799], ["O", 0.1629, 0.6418, 0.7961], ["O", 0.1748, 0.811, 0.9547], ["O", 0.6789, 0.7034, 0.8635], ["O", 0.2078, 0.7383, 0.855], ["O", 0.4989, 0.9824, 0.9601], ["O", 0.903, 0.1571, 0.7173], ["Hf", 0.2029, 0.5542, 0.8388], ["O", 0.6453, 0.8372, 0.6648], ["O", 0.8424, 0.1782, 0.9604], ["Hf", 0.8754, 0.3098, 0.8669], ["Hf", 0.1705, 0.01, 0.6913], ["Hf", 0.9998, 0.8973, 0.8049], ["O", 0.4809, 0.5161, 0.6642], ["O", 0.0471, 0.0103, 0.6616], ["O", 0.4304, 0.5526, 0.7176], ["O", 0.4374, 0.4208, 0.9624], ["O", 0.146, 0.3185, 0.9579], ["O", 0.3641, 0.6629, 0.9633], ["Hf", 0.0948, 0.1952, 0.8671], ["Hf", 0.699, 0.0091, 0.6915], ["Hf", 0.3452, 0.3684, 0.6943], ["O", 0.3334, 0.9831, 0.7705], ["O", 0.5345, 0.4557, 0.8432], ["O", 0.5639, 0.6933, 0.9161], ["Hf", 0.6596, 0.3444, 0.9147], ["O", 0.6249, 0.2867, 0.7505], ["Hf", 0.346, 0.6358, 0.9217], ["O", 0.744, 0.5118, 0.7909], ["O", 0.1051, 0.3833, 0.8664], ["O", 0.8932, 0.1368, 0.8496], ["O", 0.6399, 0.9469, 0.8733], ["O", 0.6763, 0.8524, 0.7199], ["O", 0.3296, 0.1947, 0.668], ["O", 0.8661, 0.6755, 0.9573], ["Nd", 0.6517, 0.8459, 0.773], ["O", 0.2459, 0.4539, 0.8054], ["O", 0.408, 0.7447, 0.8219], ["O", 0.268, 0.9866, 0.8883], ["Hf", 0.988, 0.3302, 0.6885], ["O", 0.5436, 0.1273, 0.9107], ["O", 0.5186, 0.3734, 0.7127], ["O", 0.3958, 0.8351, 0.9085], ["O", 0.6882, 0.2934, 0.8657], ["O", 0.1364, 0.1678, 0.9069], ["Nd", 0.6838, 0.0025, 0.9266], ["O", 0.4206, 0.8107, 0.7659], ["Hf", 0.9389, 0.7567, 0.7368], ["Nd", 0.4447, 0.179, 0.8554], ["Hf", 0.44, 0.837, 0.8633], ["Hf", 0.3816, 0.915, 0.7325], ["O", 0.375, 0.0918, 0.7177], ["O", 0.3174, 0.122, 0.9558], ["O", 0.5616, 0.5913, 0.7903], ["O", 0.7918, 0.2963, 0.7064], ["Hf", 0.1145, 0.6627, 0.697], ["Nd", 0.2821, 0.5633, 0.755], ["O", 0.1652, 0.8307, 0.6666], ["O", 0.7289, 0.8482, 0.9599], ["O", 0.3302, 0.4512, 0.9092], ["O", 0.64, 0.3292, 0.663], ["Hf", 0.013, 0.6369, 0.9331], ["O", 0.9721, 0.4789, 0.9637], ["O", 0.7811, 0.679, 0.6681], ["O", 0.4584, 0.3161, 0.9004], ["O", 0.9434, 0.5965, 0.7194], ["O", 0.7197, 0.6371, 0.7323], ["O", 0.9748, 0.4726, 0.8364], ["O", 0.008, 0.7491, 0.7772], ["O", 0.1377, 0.5567, 0.9196], ["Hf", 0.5137, 0.5273, 0.8865], ["O", 0.3843, 0.3701, 0.7634], ["O", 0.1975, 0.1889, 0.7225], ["O", 0.8757, 0.4283, 0.9088], ["O", 0.0132, 0.974, 0.8515], ["O", 0.5951, 0.0492, 0.7263], ["Hf", 0.9917, 0.3399, 0.9362], ["O", 0.8466, 0.1544, 0.6624], ["Hf", 0.3023, 0.2865, 0.9337], ["Hf", 0.5809, 0.2338, 0.7], ["Hf", 0.3124, 0.8503, 0.8046], ["O", 0.1669, 0.3426, 0.6678], ["O", 0.6628, 0.3356, 0.9575], ["Hf", 0.7646, 0.7414, 0.9267], ["O", 0.6845, 0.5433, 0.9085], ["O", 0.9172, 0.7018, 0.831], ["O", 0.1796, 0.9191, 0.8217], ["O", 0.2684, 0.2561, 0.8444], ["O", 0.9811, 0.7417, 0.9004], ["O", 0.8163, 0.0836, 0.7694], ["O", 0.8813, 0.8803, 0.7655], ["Hf", 0.7974, 0.9215, 0.8604], ["Hf", 0.9823, 0.0694, 0.7454], ["O", 0.9849, 0.9374, 0.7152], ["Hf", 0.1044, 0.8438, 0.8658], ["Hf", 0.383, 0.3874, 0.8107], ["O", 0.1559, 0.8488, 0.722], ["O", 0.5439, 0.0345, 0.67]]}, "definitions": "The barrier for holes is the channel's valence edge less the insulator's, and that for electrons is the insulator's conduction edge less the channel's. By our own rule, the glass's valence edge passes over one filled level for every 20 anions, which in oxides usually puts it 0.2 to 0.7 eV under the highest, and with nitrogen can put it further. Its conduction edge passes over up to as many empty levels that are spread over fewer than ten atoms.", "run_times": ["r²SCAN and HSE06 on the channel's crystal in our DFT code (4 atoms): 11 s on 16 vCPUs (Intel Xeon).", "melt, quench and vibrations of the glass with PET-MAD, 6 runs (106 atoms): 1,720 to 1,969 s each on 4 vCPUs (AMD EPYC).", "r²SCAN relaxation of the glass in our DFT code, 6 runs (106 atoms): 198 to 349 s each on 16 vCPUs (AMD EPYC, Intel Xeon).", "levels of the glass in our DFT code, once with HSE06 and twice with dielectric-dependent PBE0, 6 runs (106 atoms): 651 to 879 s each on 16 vCPUs (AMD EPYC, Intel Xeon).", "melt and quench of the insulator on the channel with PET-MAD, 10 runs (283 atoms): 747 to 3,498 s each on 16 vCPUs (AMD EPYC, Intel Xeon).", "r²SCAN relaxation of the stack in our DFT code, 10 runs (373 atoms): 627 to 1,147 s each on 16 vCPUs (Intel Xeon)."]}